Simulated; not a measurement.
{"formula": "CaY2Al", "space_group": "Immm", "property": "orbital make-up of the electronic states", "method": {"name": "r²SCAN, with Löwdin's projections of the states", "program": "our DFT code", "known_error": "In our tests on 61 crystals, our DFT code and VASP agreed within 0.05 eV on a centre and 1 point on a share nine times in ten, but another choice of orbitals often changes a share by 10 to 60% of itself, and typically moves a centre by 0.1 eV, or by 0.3 for an early metal's d and 0.7 for a metal's p."}, "notes": ["Our DFT code projects the states on free atoms' orbitals, made orthogonal by Löwdin's method, and our own script averages over energy, so counts and shares are approximate.", "A shell's centre is the mean energy of the middle 80% of its filled states, over all its element's atoms, and its marks are the means around their 10% and 90% points. Its count includes its share of the bonds, so a formally empty shell has one too.", "Energies are from the Fermi level, and states are counted down to −17 eV. A shell may have gaps between its marks, so its centre is a mean and needn't be a level. Weight in a distant band can pull a mark far out, and the centre too.", "Densities of states are of both spins, and are converged to about 5%, except beside narrow peaks and in dips. Those at the Fermi level are averaged over about 0.1 eV, so beside a steep edge they take in its tail.", "The rest of the states lies in shells that aren't named, such as most elements' outer s, or in no orbital, as between the atoms. Most metals' empty p shells aren't projected on, so their neighbours' counts and shares take in part of that weight.", "The empty d shell of Ca is projected on for the shares, and not for the counts.", "The d shells of Ca and Y are wide enough to take in part of the neighbours' states, so their weight in the filled states and at the Fermi level can be too high."], "structure": {"cell": {"a": 3.766, "b": 5.457, "c": 11.649}, "sites": [["Ca", "2a", 0, 0, 0], ["Y", "4j", 0.5, 0, 0.2909], ["Al", "2c", 0.5, 0.5, 0]], "relaxed_in": "r²SCAN", "starting_structure": "a calculated one from the Alexandria database"}, "values": {"filled_shells": {"Y 4d": {"electrons_per_atom": 2.2, "centre_eV": -0.93, "lower_mark_eV": -2.8, "upper_mark_eV": -0.2}, "Al 3p": {"electrons_per_atom": 2.6, "centre_eV": -1.49, "lower_mark_eV": -3.0, "upper_mark_eV": -0.4}}, "states_at_the_fermi_level_per_eV_per_atom": 0.57, "mean_states_per_eV_per_atom_in_ranges_from_the_fermi_level": {"−1.5 to 0 eV": 0.99, "−0.3 to 0 eV": 0.87, "0 to 0.3 eV": 0.78, "0 to 1.5 eV": 0.81}, "shares_at_the_fermi_level_percent": {"Y 4d": 60, "Al 3p": 13, "Ca 3d": 13, "the rest": 15}, "states_at_the_fermi_level_per_eV_per_atom_of_its_element": {"Ca 3d": 0.29, "Y 4d": 0.68, "Al 3p": 0.3}}, "ground_state": {"method": "r²SCAN", "program": "our DFT code", "energy_above_hull_meV_per_atom": 113, "magnetic_order": "none"}, "notes_on_the_results": {"notes": ["Within 1.5 eV of the Fermi level the density of states, per eV and atom and averaged over about 0.1 eV, is highest (1.42) at the upper end of that range. Within 1.5 eV of the Fermi level it is lowest (0.57) at the Fermi level."]}, "run_times": {"this_property": ["Our DFT code, r²SCAN single point with density of states, 2 runs (4 atoms, 10×10×10 k-mesh, 18×18×18 k-mesh for the density of states): 24 to 25 s each on 16 vCPUs (Intel Xeon).", "Of these, the runs added for the analysis of the shells (methods run: r²SCAN) used 6.7 vCPU-minutes.", "Of these, the runs added for the analysis of the Fermi level (methods run: r²SCAN) used 6.4 vCPU-minutes.", "A calculation may also rest on runs that weren't added for it."]}}